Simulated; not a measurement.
{"formula": "TbCl2F", "space_group": "C2/c", "property": "dielectric response", "method": {"name": "r²SCAN perturbation theory, at 0 K", "program": "our DFT code", "known_error": "In our tests against measurements, in r²SCAN, electronic permittivities of main-group and closed-shell compounds were typically 4% too high (65 crystals), and static ones under 20 were 4% off (85, mostly measured at room temperature), but no tested crystal had 4f in the core without being an oxide."}, "notes": ["The indices and the reflectance, at normal incidence, hold well below the gap and above the vibrations, and the polarisability is by Clausius and Mossotti's relation. A single permittivity is a mean over directions, and the single index and the reflectance follow from the mean electronic permittivity. The principal indices are listed lowest first, and the birefringence is their spread.", "Tensors have x along a and y in the plane of a and b, and a Born tensor is that of the atom at its site's listed position, with a row for each direction of the field.", "The listed frequencies are harmonic, at Γ and transverse, with each degenerate set given once. Stability away from Γ wasn't calculated.", "The remaining notes are on the crystal's structure and ground state.", "Tb is calculated as trivalent, with its 4f electrons held in the core, so their moment and levels are left out. Its PAW file is pslibrary's, regenerated with an added f projector that was set by agreement with VASP.", "Tb's filled 4f level can really lie above the anions' bands, and narrow the gap greatly.", "The gap in r²SCAN is usually too narrow, unless a real 4f level lies inside it."], "structure": {"cell": {"a": 8.884, "b": 5.808, "c": 6.827, "beta": 109.79}, "sites": [["Tb", "4e", 0, 0.2316, 0.25], ["Cl", "8f", 0.1896, 0.4732, 0.6059], ["F", "4a", 0, 0, 0]], "relaxed_in": "r²SCAN", "starting_structure": "a calculated one from the Materials Project"}, "values": {"static_permittivity": 9.76, "electronic_permittivity": 3.27, "ionic_permittivity": 6.49, "refractive_index": 1.81, "principal_refractive_indices": [1.772, 1.805, 1.844], "birefringence": 0.072, "reflectance_below_the_gap": 0.083, "electronic_polarisability_Å3_per_formula_unit": 8.51, "static_permittivity_tensor": [[10.4, 0, -0.12], [0, 9.67, 0], [-0.12, 0, 9.2]], "electronic_permittivity_tensor": [[3.36, 0, 0.07], [0, 3.14, 0], [0.07, 0, 3.3]], "born_charges_e": [{"site": "Tb", "mean": 4.03, "tensor": [[3.99, 0, -0.06], [0, 3.87, 0], [-0.04, 0, 4.24]]}, {"site": "Cl", "mean": -1.25, "tensor": [[-1.46, 0.53, -0.14], [0.56, -1.11, -0.31], [-0.13, -0.34, -1.19]]}, {"site": "F", "mean": -1.53, "tensor": [[-1.08, 0.36, 0.34], [0.37, -1.66, -1.03], [0.31, -0.91, -1.86]]}], "infrared_active_frequencies_cm-1": [104, 116, 132, 134, 159, 187, 197, 202, 238, 241, 428, 481], "permittivity_that_each_adds": [0.5, 1.18, 1.12, 0.56, 2.05, 0.03, 0.34, 0.09, 0.0, 0.15, 0.31, 0.17], "other_optical_frequencies_cm-1": [81, 89, 135, 152, 187, 202, 228, 252, 257], "highest_polar_longitudinal_frequency_cm-1": 524}, "ground_state": {"method": "r²SCAN", "program": "our DFT code", "energy_above_hull_meV_per_atom": 2, "magnetic_order_without_4f_moments": "none"}, "notes_on_the_results": {"notes": ["Of the 6.49 that the ions add to the mean permittivity, 2.05 comes from the vibration at 159 cm⁻¹ (kinetic energy 44% Cl, 35% Tb and 21% F), 1.18 from that at 116 cm⁻¹ (68% Cl and 25% Tb) and 1.12 from that at 132 cm⁻¹ (71% F, 15% Tb and 14% Cl). The lowest vibration that adds 0.1 or more is at 104 cm⁻¹ (75% Cl, 13% Tb and 12% F), and adds 0.50. The polar vibrations' mean frequency, weighted by what each adds and taken over inverse squares, is 141 cm⁻¹.", "The lowest optical vibration's kinetic energy is 100% Cl, and the highest one's 95% F.", "The structure's symmetry forbids piezoelectricity."]}, "run_times": {"this_property": ["Our DFT code, r²SCAN DFPT Γ-point phonons, permittivity and Born charges with their ground state (8 atoms, 72 k-points, 288-point k-mesh for the field's response in a reduced basis, 480-point k-mesh for the sum of the electric susceptibility): 1.7 min on 16 vCPUs (Intel Xeon)."]}}